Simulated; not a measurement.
{"formula": "AgAlSe2", "space_group": "I-42d", "property": "the gap in a hybrid whose share of exact exchange follows the crystal's screening", "method": {"name": "a dielectric-dependent hybrid, starting from the crystal as relaxed in r²SCAN", "program": "dft", "run_in": "DD-r²SCANH with spin–orbit coupling", "in_general": "DD-r²SCANH is r²SCAN with a share 1/ε∞ of exact exchange at every range. Elements beyond Ni bring spin–orbit coupling, except beside some lanthanides. Zero-point motion, narrowing wide gaps by up to 1 eV, is omitted. Allowing for both, over 39 solids (Riemelmoser et al., 2026, Nat. Commun. 17, 8323) its mean error was 0.1 eV for gaps under 4.5 eV and 0.4 above. HSE06 rivals it only below 2 eV. The DFT code gives the permittivity and the levels, and our own scripts find the band edges among them.", "caveats": ["This hybrid has no fitted number, but its authors chose r²SCAN as its base by agreement with measured band gaps, and this crystal may have been among those compared."]}, "notes": ["The DFT code calculated the crystal as relaxed in r²SCAN, with no atom moved, in the dielectric-dependent hybrid DD-r²SCANH, which here is r²SCAN with 16.4% exact exchange at every range."], "structure": {"cell": {"a": 6, "c": 10.939}, "sites": [["Ag", "4a", 0, 0, 0], ["Al", "4b", 0, 0, 0.5], ["Se", "8d", 0.2876, 0.25, 0.125]], "relaxed_in": "r²SCAN", "starting_structure": "a measured one from the Crystallography Open Database"}, "values": {"band_gap_by_DD-r²SCANH_in_eV": 2.72, "excess_of_the_least_direct_gap_over_the_band_gap_by_DD-r²SCANH_in_eV": 0, "electronic_permittivity_by_r²SCAN": 6.1}, "notes_on_the_results": {"notes": ["That share is the inverse of the electronic permittivity, which by perturbation theory in r²SCAN is 6.10, the mean of the principal values 5.88, 6.20 and 6.20.", "Band gap in DD-r²SCANH, with spin–orbit coupling: 2.72 eV, direct, at Γ. Without the coupling the band gap is 2.77 eV."]}, "run_times": {"this_calculation": ["r²SCAN DFPT permittivity and Born charges with their ground state (8 atoms, 75 k-points, 75-point k-mesh for the density and further k-points of its own for the field's response): 45 s on 4 vCPUs (AMD EPYC).", "r²SCAN-based global hybrid single point with band energies (8 atoms, 75 k-points, bands at 4 k-points): 2.9 min on 16 vCPUs (Intel Xeon).", "r²SCAN+SOC single point with band energies (8 atoms, 32 k-points, with a search for the band edges over many further k-points): 11 s on 16 vCPUs (AMD EPYC).", "r²SCAN-based global hybrid+SOC single point with band energies (8 atoms, 75 k-points, bands at 1 k-point): 99 s on 32 vCPUs (AMD EPYC).", "Together these used 1.7 vCPU-hours."]}}